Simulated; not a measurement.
{"formula": "Mg2GeO4", "space_group": "Fd-3m", "property": "a calculation that gave no result", "of": {"calculation": "a search for hops corrected by DFT", "settings": {"ion": "Mg", "by": "interstitial", "directions": 1}}, "method": {"name": "a search for hops corrected by DFT, for the crystal as relaxed in r²SCAN", "program": "UPET 0.3.1, and the DFT code"}, "notes": ["The remaining notes are on the crystal's structure and ground state.", "The measured crystal that matches it was made under high pressure, and may be only metastable at normal pressure.", "The gap in r²SCAN is typically 20 to 30% too narrow, by our tests."], "caution": "The crystal's structure or ground state is in some doubt; see the notes after the results.", "structure": {"origin_choice": 2, "cell": {"a": 8.248}, "sites": [["Mg", "16c", 0, 0, 0], ["Ge", "8b", 0.375, 0.375, 0.375], ["O", "32e", 0.2502, 0.2502, 0.2502]], "relaxed_in": "r²SCAN", "starting_structure": "a measured one from the Crystallography Open Database"}, "ground_state": {"method": "r²SCAN", "program": "dft", "energy_above_hull_meV_per_atom": 0, "magnetic_order": "none"}, "notes_on_the_results": {"notes": ["No barrier is given for interstitial Mg, since DFT didn't settle the saddle in 10 steps from the learned potential's structure. The search ran in the learned potential PET-OMat, in a supercell of 56 atoms that repeats every 8.2 Å, with the crystal's lattice held. The interstitial is made by adding Mg²⁺, against a uniform background charge. As the potential relaxes it in this supercell, without DFT, the interstitial can rest in several forms. The lowest turned up only along one of the paths, and is at (0.01, 0.01, 0.56), with 5 O at 1.83 to 2.11 Å and 2 Ge at 2.44 to 2.49 Å (1 atom of Ge has moved 1.3 Å). Form A, which is 0.29 eV higher, is at (0.00, 0.00, 0.50), with 6 O at 2.00 to 2.14 Å and 2 Ge at 2.27 to 2.31 Å. In r²SCAN, form A is the lowest, and the form that turned up along a path is 0.12 eV higher. Energies are counted from the interstitial's lowest form, and the potential's values, in the same supercell, are in brackets. Those, and the lengths of the hops, come from structures that the potential relaxed and DFT didn't. The hop calculated in r²SCAN is one of 2.64 Å along ⟨110⟩, with its saddle at 0.94 eV (0.96). DFT's steps broke off before they had settled the saddle at 0.94 eV, so that energy is only the last step's, and is no result. The potential's own energies, on structures that it relaxed and DFT didn't, give 0.96 eV in this supercell. Taken as they stand, DFT's give a path in all three directions at 0.94 eV. That figure comes from a run that broke down, so it is no result. Within one search, any second potential only recalculates the energies, with no atom moved, and its figures aren't given here.", "The remaining notes are on the crystal's structure and ground state.", "Learned potentials relaxed some other structures of this formula and put them higher, and DFT didn't calculate them, so one may still be lower."]}, "run_times": {"this_calculation": ["The learned potential PET-MAD, relaxations and nudged elastic bands for an interstitial's hops (57 atoms, at least 2 paths, minima and saddles relaxed again with 225 atoms): 6.9 min on 16 vCPUs (AMD EPYC).", "The learned potential PET-OMat, relaxations and nudged elastic bands for an interstitial's hops (57 atoms, at least 1 path, minima and saddles relaxed again with 225 atoms): 4.5 min on 16 vCPUs (AMD EPYC).", "The learned potential PET-OMat, finite-difference Hessian to precondition DFT's steps, 3 runs (57 atoms): 30 to 36 s each on 4 vCPUs (Intel Xeon), summing to 98 s.", "r²SCAN single point, 26 runs (57 atoms, 1 k-point, charged cell): 5 to 7 s each on 4 vCPUs (AMD EPYC), summing to 2.7 min.", "Together these used 3.3 vCPU-hours."]}}